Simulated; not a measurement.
{"formula": "C14H18Br2I2N2", "space_group": "P-1", "property": "relaxed structure and formation energy", "method": {"name": "r²SCAN+rVV10", "program": "dft", "known_error": "On molecular and organic crystals with hydrogen in our tests, none with a Hubbard U, it put 14 formation energies 0.1 eV per atom below their measured enthalpies, and made volumes 5% too small, on average. Its competing phases and elements may have used any of our builds. Put on one zero, their energies agreed within 0.13 meV per atom in nine of ten, but about one magnetic run in fifty ended in another state."}, "notes": ["The values with spin–orbit coupling rest on a further run, with no atom moved. All the others leave it out.", "The hull is built from a list of measured and predicted phases of these elements, in the same method. Most of those were relaxed by a learned potential and then loosely by DFT, which in a few left the potential's cell as it was.", "The formation energy leaves out zero-point energy, which matters with so much hydrogen.", "The cohesive energy is relative to free atoms, and not to free molecules.", "An organic compound can lie far above the hull and still keep, since its bonds change only over high barriers.", "The groups are judged by their atoms' distances, and leave out bonds to metals.", "A label such as C1 counts that element's sites, in the structure's order.", "Our list of phases has no other structure of this formula, so none was compared.", "In a crystal of molecules, the gap in r²SCAN+rVV10 was typically 35 to 45% narrower than by G₀W₀ in our tests.", "With spin–orbit coupling a gap in r²SCAN+rVV10 is usually too narrow, so it needn't be nearer the real one than the gap without."], "structure": {"cell": {"a": 7.444, "b": 8.185, "c": 8.649, "alpha": 99.4, "beta": 102.04, "gamma": 114.75}, "sites": [["C", "2i", 0.1278, 0.7127, 0.1642], ["C", "2i", 0.1781, 0.3334, 0.3461], ["C", "2i", 0.1703, 0.8715, 0.3028], ["C", "2i", 0.1978, 0.1717, 0.3896], ["C", "2i", 0.238, 0.8732, 0.4657], ["C", "2i", 0.2692, 0.1784, 0.5535], ["C", "2i", 0.2869, 0.0272, 0.5924], ["H", "2i", 0.035, 0.3576, 0.9122], ["H", "2i", 0.017, 0.2944, 0.2809], ["H", "2i", 0.162, 0.6105, 0.212], ["H", "2i", 0.2227, 0.7622, 0.0842], ["H", "2i", 0.2325, 0.4462, 0.4583], ["H", "2i", 0.2708, 0.3837, 0.265], ["H", "2i", 0.2546, 0.7543, 0.4914], ["H", "2i", 0.3079, 0.3025, 0.6482], ["H", "2i", 0.3399, 0.03, 0.7202], ["N", "2i", 0.1473, 0.0184, 0.2686], ["I", "1a", 0, 0, 0], ["I", "1e", 0.5, 0.5, 0], ["Br", "2i", 0.3702, 0.6833, 0.8054]], "relaxed_in": "r²SCAN+rVV10", "before_relaxation": {"source": "a measured one from the Crystallography Open Database", "space_group": "P-1", "cell": {"a": 7.578, "b": 8.261, "c": 8.58, "alpha": 99.09, "beta": 101.45, "gamma": 114.2}, "sites": [["C", "2i", 0.1279, 0.7164, 0.1674], ["C", "2i", 0.1684, 0.3304, 0.342], ["C", "2i", 0.1709, 0.8761, 0.3054], ["C", "2i", 0.194, 0.1712, 0.3885], ["C", "2i", 0.2428, 0.8811, 0.4692], ["C", "2i", 0.2656, 0.1797, 0.5527], ["C", "2i", 0.2908, 0.0332, 0.5944], ["H", "2i", 0.0173, 0.3483, 0.8908], ["H", "2i", 0.0251, 0.2915, 0.2891], ["H", "2i", 0.1695, 0.6315, 0.2127], ["H", "2i", 0.2036, 0.7615, 0.0901], ["H", "2i", 0.2178, 0.4316, 0.4416], ["H", "2i", 0.2465, 0.3721, 0.2653], ["H", "2i", 0.2584, 0.7793, 0.4954], ["H", "2i", 0.2979, 0.286, 0.6366], ["H", "2i", 0.3396, 0.0374, 0.7066], ["N", "2i", 0.1452, 0.0207, 0.2685], ["I", "1a", 0, 0, 0], ["I", "1e", 0.5, 0.5, 0], ["Br", "2i", 0.3792, 0.6859, 0.8077]]}}, "values": {"formation_energy_eV_per_atom": -0.103, "energy_above_hull_meV_per_atom": 171, "cohesive_energy_eV_per_atom": 4.46, "band_gap_eV": 2.71, "gap_is_direct": false, "least_direct_gap_eV": 2.73, "density_g_per_cm3": 2.32, "volume_Å3_per_atom": 11.82, "magnetic_order": "none", "formation_energy_with_spin_orbit_eV_per_atom": -0.102, "band_gap_with_spin_orbit_eV": 2.55, "least_direct_gap_with_spin_orbit_eV": 2.56, "covalent_groups_of_non_metals_per_formula_unit": {"C14H18IN2": 1, "IBr2": 1}, "dimensions_of_bonding": 0, "is_polar": false, "nearest_neighbours_Å": {"C–H": 1.08, "C–N": 1.35, "N–I": 2.3, "I–Br": 2.72}, "neighbours": {"C1 and C2": "3 H at 1.09 Å and 1 C at 1.49 Å", "C3 and C4": "1 N at 1.35 Å and 2 C at 1.39 to 1.49 Å", "C5, C6 and C7": "1 H at 1.08 to 1.09 Å and 2 C at 1.38 to 1.39 Å (C–C–C 119 to 120°)", "H1, H2, H3, H4, H5, H6, H7, H8 and H9": "1 C at 1.08 to 1.09 Å", "N": "2 C at 1.35 Å (121° apart) and 1 I at 2.30 Å", "I1": "2 N at 2.30 Å (180° apart)", "I2": "2 Br at 2.72 Å (180° apart)", "Br": "1 I at 2.72 Å"}, "lowest_mixture_of_other_formulas": [{"formula": "CH4", "space_group": "I-43m", "share_of_atoms": 0.329, "formation_energy_eV_per_atom": -0.258, "structure_is_from": "the Materials Project"}, {"formula": "NH4Br", "space_group": "P-43m", "share_of_atoms": 0.316, "formation_energy_eV_per_atom": -0.6, "structure_is_from": "the Materials Project"}, {"formula": "C", "share_of_atoms": 0.303}, {"formula": "I2", "share_of_atoms": 0.053}], "energy_above_that_mixture_meV_per_atom": 171}, "measured": ["Measured at 120 K: a = 7.578 Å, b = 8.261 Å, c = 8.580 Å, α = 99.09°, β = 101.45° and γ = 114.20° (Batsanov et al., Acta Crystallographica E, 2006; COD 2208267). The relaxed volume is 2.9% smaller. In the measured cell, the relaxed fractional coordinates put every atom but H within 0.07 Å of its measured place, and every H within 0.20 Å. A measured place of H is often rough, above all where it was found with X-rays, which hardly see H and put it too near the atom that it is bonded to.", "Measured: volume 12.17 Å³/atom (120 K, diffraction)."], "notes_on_the_results": {"notes": ["DFT reaches this structure both by itself and after a learned potential has taken the relaxation's first steps. No distortion of lower symmetry was looked for, except any that an order of spins or orbitals brings, so the crystal may be unstable against one.", "The strongest bonds, judged by their lengths, form separate C₁₄H₁₈N₂I and IBr₂ groups, and the shortest contact between those is H–H at 2.39 Å. That joins two of one kind of part, and not parts of different kinds. Between atoms other than H it is C–C at 3.33 Å.", "The formation energy is relative to graphite, H₂ molecules, N₂ molecules, solid I₂ and solid Br₂.", "No moments survive from a start with parallel spins.", "The band gap is indirect, from the zone-boundary point k = (−0.5, 0.5, 0.5) to a point near k = (0.22, −0.2, 0.36). At their nearest, the two edges' k-points lie 0.30 Å⁻¹ apart. The least direct gap lies at the zone-boundary point k = (0, 0, 0.5). Here k is in the reciprocal axes of the conventional cell."]}, "run_times": {"relaxation_and_ground_state": ["The learned potential PET-MAD, first guess at the structure, which DFT may not use (38 atoms): 44 s on 4 vCPUs (AMD EPYC).", "r²SCAN+rVV10 single point, 3 runs (38 atoms): from 7 s (18 k-points) to 15 s (3×3×3 k-mesh, spin-polarised) on 16 vCPUs (AMD EPYC), summing to 35 s.", "r²SCAN+rVV10 relaxation, 4 runs (38 atoms): from 9 s (3×3×3 k-mesh, 2 steps) to 35 s (3×3×3 k-mesh, 13 steps) on 16 vCPUs (AMD EPYC), summing to 81 s.", "r²SCAN+rVV10 single point with band energies, 2 runs (38 atoms, 3×3×3 k-mesh): 16 s (bands at 94 k-points) and 17 s (bands at 59 k-points) on 16 vCPUs (AMD EPYC).", "r²SCAN+rVV10+SOC single point with band energies, 2 runs (38 atoms, 18 k-points): 20 s (with a search for the band edges over many further k-points) and 25 s (bands at 13 k-points) on 16 vCPUs (AMD EPYC).", "Together these used 55 vCPU-minutes."]}}